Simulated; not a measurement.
{"formula": "SrTiSi3O9", "space_group": "P-6c2", "property": "piezoelectric response", "method": {"name": "r²SCAN, from the Berry phases and stresses of strained cells, the Born charges and the vibrations at Γ, at 0 K", "program": "dft", "known_error": "In our tests of r²SCAN on three crystals like wurtzite, d₃₃ was 2 to 20% from the measured one, and a soft crystal's coefficients, or those whose electrons' and atoms' parts largely cancel, can be much further off."}, "notes": ["The coefficients are the independent ones of one domain, in Voigt's notation, with x along a and y in the plane of a and b. e is for a held strain, and d for a free crystal. Both change sign in the inverted crystal.", "The remaining notes are on the crystal's structure and ground state.", "In a wide-gap oxide of Ti, V, Nb, Ta, Mo or W, the gap in r²SCAN is typically 0 to 15% below the measured edge of absorption, by our tests."], "caution": "Some of these results are doubtful; see the notes after them.", "values": {"largest_longitudinal_e_C_per_m2": 0.07, "largest_longitudinal_d_pC_per_N": 0.6, "largest_shear_d_pC_per_N": 1.2, "size_of_hydrostatic_d_pC_per_N": 0.0, "largest_longitudinal_g_mV_m_per_N": 6.5, "largest_thickness_coupling_k2_percent": 0.0, "largest_shear_thickness_coupling_k2_percent": 0.1, "largest_clamped_film_e31f_C_per_m2": 0.1, "largest_harvesting_figure_GPa": 0.11, "e_C_per_m2": {"e22": -0.07}, "d_pC_per_N": {"d22": -0.6}, "elastic_constants_GPa": {"C11": 192, "C12": 67.2, "C13": 88.8, "C33": 242, "C44": 58.0}}, "structure": {"cell": {"a": 6.515, "c": 9.82}, "sites": [["Sr", "2a", 0, 0, 0], ["Ti", "2c", "1/3", "2/3", 0], ["Si", "6k", 0.4383, 0.0429, 0.25], ["O", "6k", 0.4104, 0.2791, 0.25], ["O", "12l", 0.0978, 0.4086, 0.1124]], "relaxed_in": "r²SCAN", "starting_structure": "a guess, made by putting other elements into a known structure and scaling its cell"}, "ground_state": {"method": "r²SCAN", "program": "dft", "energy_above_hull_meV_per_atom": 8, "magnetic_order": "none"}, "notes_on_the_results": {"notes": ["The longitudinal e is largest in size along the lattice's [1 −1 0], at −0.07 C/m². Of that, +0.07 comes from the electrons with the atoms held, and −0.14 from the atoms' shifts, to which the vibration at 473 cm⁻¹ (58% O, 24% Ti and 18% Si, by kinetic energy) gives −0.17.", "A plate's most nearly longitudinal thickness vibration has a coupling k² of under 0.1%, however the plate is cut. A shear thickness vibration's k² is up to 0.1%, with the normal along a. Its motion is along (x, y, z) = (0.00, 1.00, 0.00), with an e of 0.07 C/m² in size and a stiffness at zero field of 62.3 GPa. The static permittivity along that normal is 10.2.", "In a film that its substrate holds in the plane, the transverse coefficient e₃₁,f, which is the charge on its faces for a stretch in the plane, is up to 0.10 C/m² in size, with the film's normal along the lattice's [1 −1 0]. With that normal, e₃₁,f is +0.10 C/m² for a stretch along (x, y, z) = (0.50, 0.87, 0.00), against +0.03 for one across that. Of the +0.10, −0.09 comes from the electrons with the atoms held, and +0.19 from the atoms' shifts, to which the vibration at 473 cm⁻¹ (58% O, 24% Ti and 18% Si, by kinetic energy) gives +0.23. The harvesting figure e₃₁,f²/ε is up to 0.11 GPa, with the normal along the lattice's [1 −1 0], where the film's relative permittivity is 10.2.", "In size, the largest longitudinal d is 0.6 pC/N, along the lattice's [1 −1 0]. The largest voltage coefficient g of a plate with electrodes on its faces, which is d over the free crystal's permittivity, both along its normal, is 6.5 mV m/N, along the lattice's [1 −1 0]. The largest shear coefficient of any cut is 1.2 pC/N in size, with the field along a, and the shear in a plane that contains the field. The crystal isn't polar, so an equal pressure on all sides gives no polarisation.", "No total e here reaches 0.1 C/m², and two programs' values can differ by 0.02 C/m², so e and the figures that follow from it are rough."]}, "run_times": {"this_property": ["r²SCAN DFPT Γ-point phonons, permittivity and Born charges with their ground state (28 atoms, 48 k-points, further k-points of its own for the field's response): 87 s on 16 vCPUs (Intel Xeon).", "r²SCAN single point with Berry-phase polarisation, 5 runs (28 atoms, 48 k-points): 20 to 53 s each on 4 vCPUs (Intel Xeon), summing to 2.8 min.", "Together these used 34 vCPU-minutes."]}}